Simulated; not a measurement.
{"formula": "Ag2Cr2SbS6", "space_group": "C2/m", "property": "lattice thermal conductivity", "of": {"temperature_K": 600}, "method": {"name": "the phonons' Boltzmann equation with three-phonon, four-phonon and isotope scattering but none by spins, and wave-like tunnelling between branches, on forces from r²SCAN", "program": "The DFT code, phono3py 4.13 and FourPhonon 1.3, with our own scripts for the force constants", "known_error": "In our test of r²SCAN near 300 K on 7 crystals with such strongly damped phonons, it was typically a factor of 1.4 from the measured value, and mostly too low. None of those was a metal or a magnet, or held hydrogen."}, "notes": ["The crystal is taken as perfectly ordered, and any mixing of its elements on one kind of site, as in a solid solution, would usually lower the conductivity, and greatly if their masses differ widely.", "The conductivity is a mean over directions, for the perfect lattice as it is at 0 K, whether or not that survives to this temperature.", "The force constants were fitted to the forces in 64 randomly displaced supercells, with Born charges found by perturbation theory with PBEsol+U, on the crystal as relaxed in that, with a U of 2.8 eV on Cr.", "The forces are those of the antiferromagnetic state that was calculated, at 0 K. Heat that the spins carry is left out, and so is their scattering of phonons. That scattering would lower the lattice's part, above all where the spins are disordered. In our test at 300 K, MnF₂, MnO and MnTe, and NiO and Fe₂O₃ with a U, came out at 0.7 to 1.4 times their measured conductivities, but Cr₂O₃ at 3.4 times.", "The strongest bonds set the cubic forces' share, which says little of a loosely held atom.", "The carriers' medians are weighted by the heat that each mode carries, and that of the free path needn't be the product of the other two. These medians follow whichever modes still carry the heat, so more scattering can raise them.", "Branches are counted from the lowest at each wavevector.", "The phonons' mesh has 810 wavevectors, and a listed mode's share of the heat is that of all its equivalent wavevectors together. The modes nearest Γ also stand for the longer waves that the mesh misses, so their shares, and those of the lowest frequencies, depend on the mesh. The four-phonon rates are sampled at random, so the lifetime and share of a mode that is scattered mostly that way can be far off.", "Tunnelling between branches is in the conductivity, and is left out of the shares of the heat and of the medians.", "An element's sites are numbered in the order in which the structure lists them.", "The heat capacity and the diffusivity too are the vibrations' alone.", "Wavevectors q are in the reciprocal axes of the conventional cell.", "The values leave out spin–orbit coupling.", "The remaining notes are on the crystal's structure and ground state.", "r²SCAN can choose the wrong magnetic order, or give one to a crystal that really has none."], "caution": "Some of these results are doubtful; see the notes after them.", "structure": {"cell": {"a": 6.295, "b": 10.868, "c": 7.588, "beta": 105.7}, "sites": [["Ag", "4g", 0, 0.1767, 0], ["Cr", "4h", 0, 0.3398, 0.5], ["Sb", "2c", 0, 0, 0.5], ["S", "4i", 0.4135, 0, 0.6821], ["S", "8j", 0.1228, 0.1801, 0.3216]], "relaxed_in": "r²SCAN", "starting_structure": "a calculated one from the Alexandria database"}, "values": {"conductivity_W_per_m_K": 2.4, "conductivity_by_axis_W_per_m_K": {"a": 2.4, "b": 2.2, "c": 2.5}, "principal_conductivities_W_per_m_K": [2.2, 2.4, 2.6], "isotopically_pure_conductivity_W_per_m_K": 2.4, "conductivity_in_100_nm_grains_W_per_m_K": 2.0, "conductivity_by_axis_within_one_100_nm_grain_W_per_m_K": {"a": 2.1, "b": 1.9, "c": 1.9}, "frequency_below_which_heat_is_carried_in_100_nm_grains_cm-1": {"50%": 78, "90%": 173}, "percent_of_heat_by_the_lowest_three_branches_in_100_nm_grains": 14, "lattice_thermal_diffusivity_mm2_per_s": 1.3, "isochoric_heat_capacity_MJ_per_m3_K": 1.78, "heat_carriers": {"median_free_path_nm": 11, "median_speed_km_per_s": 2.7, "median_lifetime_ps": 4.3, "percent_of_heat_capacity_that_carries_half_the_heat": 2.4}, "frequency_below_which_heat_is_carried_cm-1": {"50%": 72, "90%": 162}, "percent_of_heat_by_frequency_cm-1": {"0 to 25": 22, "25 to 50": 10, "50 to 75": 21, "75 to 100": 21, "100 to 125": 9, "125 to 150": 5, "150 to 175": 4, "175 to 200": 2, "200 to 225": 1, "over 225": 5}, "percent_of_heat_by_branch": {"1": 21, "2": 1, "3": 2, "4": 3, "5": 19, "6": 16, "7 to 33": 38}, "modes_that_carry_the_most_heat": [{"branch": 1, "at": "q = (1/9, 1/5, 0)", "equivalent_wavevectors": 4, "frequency_cm-1": 12, "speed_km_per_s": 4.5, "lifetime_ps": 40, "percent_of_heat": 4.8}, {"branch": 1, "at": "q = (1/9, 0, 0)", "equivalent_wavevectors": 2, "frequency_cm-1": 11, "speed_km_per_s": 5.0, "lifetime_ps": 52, "percent_of_heat": 4.5}, {"branch": 1, "at": "q = (1/9, 0, −1/9)", "equivalent_wavevectors": 2, "frequency_cm-1": 17, "speed_km_per_s": 2.7, "lifetime_ps": 59, "percent_of_heat": 1.4}, {"branch": 1, "at": "q = (0, 1/5, 1/9)", "equivalent_wavevectors": 4, "frequency_cm-1": 19, "speed_km_per_s": 2.7, "lifetime_ps": 31, "percent_of_heat": 1.3}, {"branch": 1, "at": "q = (2/9, 1/5, 0)", "equivalent_wavevectors": 4, "frequency_cm-1": 23, "speed_km_per_s": 3.4, "lifetime_ps": 25, "percent_of_heat": 1.3}, {"branch": 1, "at": "q = (1/9, 1/5, −1/9)", "equivalent_wavevectors": 4, "frequency_cm-1": 20, "speed_km_per_s": 5.0, "lifetime_ps": 8.0, "percent_of_heat": 1.2}, {"branch": 1, "at": "q = (0, 1/5, 2/9)", "equivalent_wavevectors": 4, "frequency_cm-1": 20, "speed_km_per_s": 2.9, "lifetime_ps": 21, "percent_of_heat": 0.8}, {"branch": 4, "at": "q = (0, 1/5, 1/9)", "equivalent_wavevectors": 4, "frequency_cm-1": 31, "speed_km_per_s": 3.3, "lifetime_ps": 11, "percent_of_heat": 0.7}], "heat_capacity_weighted_anharmonic_linewidth_percent_of_frequency": 7.0, "that_linewidth_without_four_phonon_scattering_percent": 1.5, "cubic_forces_at_classical_thermal_displacements_percent_of_harmonic": 24, "four_phonon_percent_of_heat_carrying_phonons_scattering": 24, "tunnelling_percent_of_conductivity": 8}, "ground_state": {"method": "r²SCAN", "program": "dft", "energy_above_hull_meV_per_atom": 49, "magnetic_order": "antiferromagnetic"}, "notes_on_the_results": {"notes": ["The direction of the lowest principal value lies along b.", "The conductivity would be 97% higher without four-phonon scattering, and unchanged in the relaxation-time approximation. The rise without four-phonon scattering is more than those collisions' share suggests, partly since it rests on modes with little other scattering, which are sampled coarsely.", "Our own correction for the longest sound waves, which phono3py's mesh samples poorly, gives 6% of the conductivity.", "The grains' walls are taken to scatter every phonon. The conductivity in grains includes 0.19 W/(m K) of tunnelling, which was calculated again with the walls' scattering added to the modes' widths. The values by axis within one grain include tunnelling.", "Tunnelling isn't calculated again for the mean values without four-phonon scattering and with one isotope of each element, but is held at 0.19 W/(m K).", "By the fitted force constants, the lowest optical mode at Γ is 28 cm⁻¹, moving the atoms mostly along a, with 99% of its kinetic energy on Ag; and the lowest mode of the waves that double the cell, at q = (0, 0, 1/2), is 9 cm⁻¹, moving the atoms mostly along a, with 44% of its kinetic energy on S (27% on S2 and 17% on S1), 29% on Sb and 25% on Cr. Under 40 cm⁻¹ the fit can be off by tens of cm⁻¹, and can hide a weak instability. A mode can be low because its atoms are heavy, so these shares needn't show which atom is held most loosely.", "At 600 K its phonons are strongly damped. Heat then also shifts their frequencies, which is left out, and can change the value by a third or more.", "In its harmonic spectrum, by frozen waves, a mode at Γ or on the zone's boundary is too soft, beside the calculation's noise, to be sure of its frequency or that it's real.", "The remaining notes are on the crystal's structure and ground state.", "Without a U, the gap in r²SCAN of a compound with moments on an open d shell can be several times too narrow."]}, "run_times": {"this_property": ["Drawing of randomly displaced supercells: 2 s on 4 vCPUs (AMD EPYC).", "r²SCAN single point, 68 runs (spin-polarised): from 18 s (66 atoms, 3 k-points) to 3.0 min (110 atoms, 12 k-points) on 16 vCPUs, summing to 58 min.", "PBEsol+U single point, 12 runs (22 atoms, spin-polarised): from 14 s (12 k-points, light settings) to 38 s (24 k-points) on 4 vCPUs (AMD EPYC), summing to 4.7 min.", "PBEsol+U single point, 2 runs (22 atoms, spin-polarised): 23 s (96 k-points) and 24 s (80 k-points) on 16 vCPUs (AMD EPYC).", "PBEsol+U search for the lowest filling of the orbitals, 2 runs (22 atoms, 9 k-points, spin-polarised, light settings): 15 to 16 s each on 4 vCPUs (AMD EPYC).", "PBEsol+U relaxation (22 atoms, 45 k-points, spin-polarised, 6 steps): 30 s on 16 vCPUs (AMD EPYC).", "PBEsol+U single point with band energies, 3 runs (22 atoms, 80 k-points, spin-polarised): from 22 s (bands at 15 k-points) to 66 s (bands at 106 k-points) on 16 vCPUs, summing to 2.2 min.", "PBEsol+U DFPT permittivity and Born charges with their ground state (22 atoms, 80 k-points, further k-points of its own for the field's response, spin-polarised): 4.4 min on 16 vCPUs (AMD EPYC).", "phono3py and FourPhonon, phonon Boltzmann transport with three-phonon scattering and randomly sampled four-phonon processes, after a fit of force constants to given forces (11 atoms, 810 three-phonon q-points): 9.8 min on 16 vCPUs (AMD EPYC).", "Together these used 20 vCPU-hours."]}}